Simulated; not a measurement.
{"material": "amorphous Hf₄₆Ti₂₉Al₁₄Si₁₁ oxide", "family": "amorphous high-κ oxides", "design": {"base": "Hf", "second": "Al", "second_percent": 14, "third": "Si", "third_percent": 11, "fourth": "Ti", "fourth_percent": 29, "nitrogen": 0}, "nominal_atomic_percent": {"Al": 4.78, "Hf": 15.7, "O": 65.87, "Si": 3.75, "Ti": 9.9}, "method": "The learned potential PET-MAD-S 1.6 cooled 6 melts of about 101 atoms (starting temperature 4000 to 4400 K) at 87 to 97 K/ps, with its pressure corrected to DFT's, to 45% of their starting temperature, and then to 300 K in a few ps. r²SCAN+rVV10 then relaxed each glass's atoms and volume at 0 K. Springs kept the hot anions from pairing. So fast a quench leaves more disorder than a real glass has, and the composition may really crystallise or unmix. VASP then calculated the cells in r²SCAN+rVV10 at one k-point, without spin. A cell counts as relaxed if no force is over 0.15 eV/Å. A learned potential proposes how the ions follow a strain or a field, and directions in which it slides are pinned. That can leave one cell's modulus a fifth too high. The moduli are Voigt's averages, an upper bound. Neighbours are counted within 1.32 times the cation's usual distance to its three nearest anions, and their means are over the cations. The mean bond length averages each kind of bond's median. The formation energy is from the elements' crystals and molecules, whose runs had their own cutoff and k-meshes, with no correction. The electrons' responses are plain r²SCAN's. The spectrum is of independent electrons on a finer mesh, with the empty bands raised by HSE06's shift. Tauc's line is fitted where α is 30,000 to 200,000 per cm, and no gap is given where it ends well below the cells' lowest transitions. The index is at 633 nm, from ε∞ in a finite field, with that spectrum's dispersion.", "check_against_measurements": {"summary": "Against measurements on dense films and bulk glasses of oxides and oxynitrides, this method's mean error, and its root-mean-square error in a change, were: density 1% low and 5% (45 cases); Young's modulus 18% low and 21% (29 cases); index 1% high and 3% (34 cases); dielectric constant κ 3% low and 37% (76 cases); Tauc gap 13% low and 23% (31 cases, and 1 with no value). Over amorphous materials of all sorts, they were 1% high and 2% for 50 bond lengths, and 1% high and 13% for 53 coordination numbers. No formation energy or thermal conductivity was compared.", "properties": {"density": {"bar": "met", "least_change_taken_as_resolved": "12%"}, "Young's modulus": {"bar": "missed, with an error in a change of 21% (23% among films), against a bar of 11% and 64% for predicting no change", "least_change_taken_as_resolved": "26%"}, "refractive index": {"bar": "missed, with an error in a change of 4.1% among films, against a bar of 3.5% and 19% for predicting no change", "least_change_taken_as_resolved": "7%"}, "dielectric constant κ": {"bar": "missed, with an error in a change of 37% (45% among films), against a bar of 15% and 90% for predicting no change", "least_change_taken_as_resolved": "57%"}, "Tauc gap": {"bar": "missed, with an error in a change of 23%, against a bar of 9% and 39% for predicting no change", "least_change_taken_as_resolved": "26%"}, "mean bond length": {"bar": "missed, with an error in a change of 2.7% among films, against a bar of 2% and 22% for predicting no change", "least_change_taken_as_resolved": "4%"}, "mean coordination number": {"bar": "missed, with an error in a change of 13% (15% among films), against a bar of 10% and 69% for predicting no change", "least_change_taken_as_resolved": "17%"}}}, "density_g_per_cm3": {"mean": 6.478, "standard_error": 0.12, "cells": 6}, "youngs_modulus_gpa": {"mean": 134.099, "standard_error": 7.558, "cells": 6}, "refractive_index": {"mean": 2.071, "standard_error": 0.019, "cells": 4}, "static_dielectric_constant": {"mean": 16.598, "standard_error": 0.657, "cells": 4}, "tauc_gap_ev": {"mean": 4.262, "standard_error": 0.059, "cells": 4}, "mean_coordination": {"mean": 5.782, "standard_error": 0.065, "cells": 6}, "mean_bond_length_angstrom": {"mean": 1.997, "standard_error": 0.004, "cells": 6}, "formation_energy_ev_per_atom": {"mean": -3.441, "standard_error": 0.012, "cells": 6}, "reuss_lower_bound_on_youngs_modulus_gpa": 120.584, "neighbours": {"Al": {"O": {"number": 4.929, "median_distance_angstrom": 1.833}}, "Hf": {"O": {"number": 6.516, "median_distance_angstrom": 2.114}}, "O": {"Al": {"number": 0.347, "median_distance_angstrom": 1.833}, "Hf": {"number": 1.555, "median_distance_angstrom": 2.114}, "Si": {"number": 0.236, "median_distance_angstrom": 1.638}, "Ti": {"number": 0.854, "median_distance_angstrom": 1.95}}, "Si": {"O": {"number": 4.087, "median_distance_angstrom": 1.638}}, "Ti": {"O": {"number": 5.667, "median_distance_angstrom": 1.95}}}, "spectrum": {"note": "Near and below the gap it includes the defect states that so fast a quench leaves.", "photon_energy_ev": [3.3, 3.8, 4.3, 4.8, 5.3, 5.8, 6.3, 6.8, 7.3], "epsilon_2": [0.0, 0.0, 0.046, 0.48, 1.584, 2.439, 2.813, 2.927, 3.397]}, "notes_on_the_results": {"remarks": ["HSE06's highest filled and lowest empty levels at Γ, which may be a defect's, lie 4.16, 4.37, 4.37, 3.93 eV apart in the cells. It puts the six levels on each side of the gap 1.24 eV further apart, on average, than r²SCAN does.", "Tauc's line is fitted to the cells' mean r²SCAN spectrum of independent electrons, raised by that much, where α is 30,000 to 200,000 cm⁻¹. α first reaches 10,000 cm⁻¹ at 4.45 eV and 100,000 cm⁻¹ at 5.05 eV.", "The cells' own indices are 2.094, 2.074, 2.100, 2.014, and those cells' mean density is 6.378 g/cm³."]}, "run_times": ["melt and quench on the learned potential PET-MAD-S 1.6 (with VASP's single points, to correct its pressure), 6 runs (100 to 102 atoms): 6,930 to 21,890 s each on 4 vCPUs (AMD EPYC).", "r²SCAN+rVV10 relaxation in VASP, 6 runs (100 to 102 atoms): 427 to 6,207 s each on 16 vCPUs (AMD EPYC, Intel Xeon).", "r²SCAN response to a field in VASP, 4 runs (100 to 102 atoms): 892 to 2,267 s each on 16 vCPUs (AMD EPYC, Intel Xeon).", "r²SCAN+rVV10 force constants in VASP, 4 runs (100 to 102 atoms): 647 to 1,504 s each on 16 vCPUs (AMD EPYC, Intel Xeon).", "r²SCAN+rVV10 elastic constants in VASP, 6 runs (100 to 102 atoms): 1,078 to 1,934 s each on 16 vCPUs (AMD EPYC, Intel Xeon).", "HSE06 levels in VASP, 4 runs (100 to 102 atoms): 191 to 322 s each on 16 vCPUs (AMD EPYC, Intel Xeon).", "r²SCAN optical spectrum in VASP, 4 runs (100 to 102 atoms): 603 to 1,036 s each on 16 vCPUs (AMD EPYC, Intel Xeon)."]}